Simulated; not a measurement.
{"formula": "Sc3Fe8Al", "space_group": "R3m", "property": "magnetic ground state among collinear orders", "method": {"name": "r²SCAN", "program": "dft", "known_error": "On metals of V to Ni other than oxides and halides in our tests, it told rightly whether a magnet has a net moment or is an antiferromagnet in 82 of 96, made strong magnets' net moments 14% too large on average, and gave moments to 13 of 22 that have no magnetic order. Its competing phases and elements may have used any of our builds. Put on one zero, their energies agreed within 0.13 meV per atom in nine of ten, but about one magnetic run in fifty ended in another state."}, "notes": ["The moments are spins alone, and a site's is that within a sphere whose radius is about 0.4 of its atom's shortest bond.", "A label such as Sc1 counts that element's sites, in the structure's order.", "r²SCAN puts the magnetic metals Cr, Fe and Co too low in energy beside many of their compounds, so one that has been made can seem unstable, most of all where that element is among its competing phases.", "Plain r²SCAN's moments in the antiferromagnetic metals that we tested were about right where the measured ones are large, but 1 to 2 μB too high where those are about 2 μB or less. Plain r²SCAN also gives moments, small or large, to many metals that have no magnetic order."], "caution": "Some of these results are doubtful; see the notes after them.", "values": {"magnetic_order": "antiferromagnetic", "kind_of_order_is_decided_in_this_method": false, "net_moment_μB_per_formula_unit": 0.0, "site_moments_μB": {"Sc1": [0.25, -0.25], "Sc2": [0.66, -0.66], "Sc3": [0.56, -0.56], "Fe1": [2.43, -2.43], "Fe2": [2.59, -2.59], "Fe3": [2.48, -2.48], "Fe4": [2.51, -2.51]}, "list_of_orders": [{"order": "parallel spins on Fe1, Fe2, Fe3 and Fe4 with Sc1, Sc2 and Sc3 opposed", "energy_meV_per_magnetic_atom": 0}, {"order": "the ground state's order (spins opposed in none of the Fe1–Fe4 pairs at 2.44 Å, all of the Fe1–Fe3 pairs at 2.45 Å, none of the Fe2–Fe4 pairs at 2.49 Å and none of the Fe2–Fe3 pairs at 2.49 Å)", "energy_meV_per_magnetic_atom": 2.0}, {"order": "spins opposed in all of the Fe1–Fe4 pairs at 2.44 Å, none of the Fe1–Fe3 pairs at 2.45 Å, none of the Fe2–Fe4 pairs at 2.49 Å and none of the Fe2–Fe3 pairs at 2.49 Å", "energy_meV_per_magnetic_atom": 37}]}, "structure": {"cell": {"a": 4.939, "c": 24.168}, "sites": [["Sc", "3a", 0, 0, 0], ["Sc", "3a", 0, 0, 0.1265], ["Sc", "3a", 0, 0, 0.504], ["Fe", "3a", 0, 0, 0.3154], ["Fe", "3a", 0, 0, 0.8135], ["Fe", "9b", 0.1647, 0.8353, 0.8979], ["Fe", "9b", 0.1672, 0.8328, 0.3956], ["Al", "3a", 0, 0, 0.6271]], "relaxed_in": "r²SCAN", "starting_structure": "a calculated one, made by putting other elements into a structure from the Materials Project or the Crystallography Open Database and relaxing it with the learned potential PET-OMat"}, "ground_state": {"method": "r²SCAN", "program": "dft", "energy_above_hull_meV_per_atom": 33}, "notes_on_the_results": {"notes": ["By their coarse meshes of k-points, the list's energies can be several meV off.", "The magnetic order is undecided, since the lowest states are too close to rank with confidence. One of them has a net moment of 15.6 μB per formula unit, and the values are for another. Spins are parallel out to 2.46 Å, and opposed in all of the Fe1–Fe3 pairs at 2.49 Å and in none of the Fe3–Fe3 pairs at 2.50 Å.", "This is the lowest state found from 21 collinear starts. The list's distances and energies, per Fe, are from rougher runs with fewer k-points, on the structure relaxed from parallel spins. With the two compared states relaxed and with the full k-points, this state lies 1.0 meV per Fe below the state whose large Fe spins are parallel. The list leaves out further states, from +77 up."]}}